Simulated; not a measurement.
{"formula": "Ba2MnTaO6", "space_group": "I4/mmm", "property": "magnetic ordering temperature, exchange couplings and magnons", "method": {"name": "r²SCAN+U (U = 1.7 eV on Mn) fit to collinear orders' energies, with a classical Monte Carlo", "program": "The DFT code and UppASD 6.0.2", "known_error": "On oxides and fluorides with a U it was mostly too low, and came within a quarter of the measured ordering temperature for 7 of 9 in our first test but only 1 of 11 in a second, where it gave 0.1 to 2 times the measured one, and it was far too high for a ferromagnetic iodide."}, "notes": ["These values belong to the calculated collinear order, which may well not be the real one, and another order would have others.", "The couplings are from the energies of collinear orders, with the relaxed crystal held. 14 runs were made, in cells of up to 40 atoms. The k-meshes have 16 to 36 points.", "The model leaves out anisotropy, which can hold a collinear order against a small gain.", "The Curie–Weiss temperature is much rougher than an ordering temperature, and can have the wrong sign where couplings compete.", "A coupling's neighbours are the number of such pairs that an atom of its first site has, on average.", "With the same couplings, quantum spins S would have mean-field and Curie–Weiss temperatures (S + 1)/S times as large as these classical ones.", "With a U the couplings and magnons may still be too strong. Classical spins order too low, which can hide that in the temperature.", "The values leave out spin–orbit coupling.", "The remaining notes are on the crystal's structure and ground state.", "In our tests on oxides, the gap in r²SCAN with a U missed measured ones by 0.5 eV on average, and was about as often too wide as too narrow.", "r²SCAN+U can choose the wrong magnetic order, or give one to a crystal that really has none.", "With a U, an order of the d orbitals can distort a crystal far more than it really does."], "caution": "Some of these results are doubtful; see the notes after them.", "values": {"neel_temperature_K": null, "mean_field_temperature_K": null, "curie_weiss_temperature_K": -47, "model_keeps_the_order": false, "magnon_bandwidth_meV": null, "mean_spins_with_what_they_induce_μB": {"Mn": 4.0}, "chief_couplings": [{"pair": "Mn–Mn", "distance_Å": 5.59, "neighbours": 4, "spins": "opposed", "J_meV": -1.76}, {"pair": "Mn–Mn", "distance_Å": 5.85, "neighbours": 8, "spins": "half opposed", "J_meV": -0.4}, {"pair": "Mn–Mn", "distance_Å": 7.91, "neighbours": 2, "spins": "parallel", "J_meV": -1.26}, {"pair": "Mn–Mn", "distance_Å": 7.91, "neighbours": 2, "spins": "parallel", "J_meV": 0.29}]}, "structure": {"cell": {"a": 5.591, "c": 8.615}, "sites": [["Ba", "4d", 0, 0.5, 0.25], ["Mn", "2a", 0, 0, 0], ["Ta", "2b", 0, 0, 0.5], ["O", "4e", 0, 0, 0.2711], ["O", "8h", 0.2462, 0.2462, 0]], "relaxed_in": "r²SCAN+U (U = 1.7 eV on Mn)", "starting_structure": "a calculated one from the Materials Project"}, "ground_state": {"method": "r²SCAN+U", "program": "dft", "energy_above_hull_meV_per_atom": 2, "magnetic_order": "antiferromagnetic"}, "notes_on_the_results": {"notes": ["Some of its fitted couplings may be false, so none of these values can be relied on.", "They are fitted to E = −Σ J e·e over pairs of unit vectors, so a positive J favours parallel spins. There are 5 couplings, out to 7.9 Å, which take in those of longer bonds. The fit misses the energies by 0.09 meV per spin, where those energies span 8.8 meV per spin. So large a misfit could hide weak couplings that matter, so the results are rough.", "All of one atom's couplings add up to: Mn +5.12 meV. In such a sum each counts as positive where it favours this order. In the model, parallel spins lie 8.7 meV per spin above this order, with the structure held.", "Cooled in UppASD, the model ends in a spiral or canted state, 0.52 meV per spin below this order. That gain is 17.0% of the cooled state's energy. In that state the Mn–Mn pairs at 5.59 Å that are opposed in this order have a mean cosine of −0.57, and the Mn–Mn pairs at 7.91 Å that are parallel in this order have a mean cosine of +0.32.", "In a classical Monte Carlo (UppASD) the cooled state orders at 12 K, against 24 K in mean field. Since that state isn't the collinear order that was calculated, neither of its temperatures is given as a value.", "The fit has strong couplings of opposite signs at about 7.9 Å. They may stand in for a longer bond that it lacks, in which case its ordering temperature and magnons may be far off.", "The remaining notes are on the crystal's structure and ground state.", "The crystal's relaxation began in space group Fm-3m with 10 atoms in the primitive cell, and didn't keep that symmetry.", "In rougher runs, whose k-points may differ, another magnetic order lies only 1.8 meV per Mn above the one that is given, and has a gap in r²SCAN+U that is about 0.9 eV wider."]}, "run_times": {"this_property": ["r²SCAN+U single point, 14 runs (spin-polarised): from 16 s (40 atoms, 16 k-points) to 29 s (40 atoms, 3×3×3 k-mesh) on 16 vCPUs (Intel Xeon), summing to 5.0 min.", "UppASD, classical Heisenberg Monte Carlo temperature scan with the model's ground state (2 spins and 16 couplings per cell, supercells of some thousands of spins): 33 s on 16 vCPUs (AMD EPYC).", "Together these used 89 vCPU-minutes."]}}